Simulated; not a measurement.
{"formula": "Rh2Pt2Zn", "space_group": "C2/m", "property": "optical response and colour of a metal", "method": {"name": "r²SCAN", "program": "dft", "known_error": "In our tests on 21 metals, its reflectance near 633 nm missed the measured one by 4 percentage points in the median, but by 19 to 28 in copper, TiN and AuAl₂, and in an earlier test by 38 in VN."}, "notes": ["The spectrum is that of independent particles, without local fields or spin–orbit coupling. The free electrons' damping isn't calculated, but taken as 0.1 eV. The transitions between bands are smeared by 0.1 eV, and their lifetimes, which would smooth peaks and dips, are left out.", "A reflectance is a flat surface's at normal incidence, and the colour is that of its mirror reflection in daylight. They and ε are means over polarisations. The film is free-standing and has that mean ε, and the sunlight is AM1.5G. The sphere is far smaller than the wavelength, and a value for a range is a mean over photon energy.", "The lowest plasmon is taken as the first energy at which ε₁ rises through zero with an ε₂ under 2, or under 5 if that zero is sharp."], "structure": {"cell": {"a": 8.617, "b": 3.858, "c": 6.071, "beta": 135}, "sites": [["Rh", "4i", 0.1936, 0, 0.8003], ["Pt", "4i", 0.3987, 0, 0.6026], ["Zn", "2a", 0, 0, 0]], "relaxed_in": "r²SCAN", "starting_structure": "a calculated one from the Alexandria database"}, "values": {"unscreened_plasma_energy_of_free_electrons_eV": 3.69, "least_unscreened_plasma_energy_over_polarisations_eV": 3.23, "polarisation_of_plasmon_and_onset": "in the direction in which the crystal conducts best", "lowest_plasmon_eV": null, "interband_onset_eV": null, "reflectance_percent": {"450 nm": 69, "550 nm": 72, "633 nm": 73, "650 nm": 73}, "permittivity_at_633_nm": {"ε1": -19, "ε2": 39}, "interband_ε2": {"0.5 eV": 103, "0.75 eV": 87, "1 eV": 74, "1.25 eV": 71, "1.5 eV": 65, "2 eV": 37, "3 eV": 15, "5 eV": 5.7}, "plasmonic_quality_−ε1/ε2_at_633_nm": 0.49, "colour_CIELAB": {"L*": 88, "a*": 0, "b*": 2, "C*": 2}, "sunlight_absorbed_by_an_opaque_piece_percent": 28, "daylight_through_a_10_nm_film_percent": 12, "width_of_hyperbolic_range_eV": 0.0, "absorption_of_a_small_sphere_in_water_um2_per_um3": {"400 to 700 nm": 9.5, "700 to 1350 nm": 2.1}, "mean_interband_ε2_from_800_to_2500_nm": 79}, "ground_state": {"method": "r²SCAN", "program": "dft", "energy_above_hull_meV_per_atom": 44, "magnetic_order": "none"}, "notes_on_the_results": {"notes": ["The free electrons' plasma energy is 3.69 eV (4.2 along b, 3.5 at 19° from a and 3.2 at 26° from c). The plasmon is given for light polarised in the direction in which the crystal conducts best. That polarisation's ε₁ first rises through zero at 0.47 eV, but with an ε₂ of 127 that is too damped to count as a plasmon. That polarisation has no plasmon up to 24 eV.", "For light polarised in the direction in which the crystal conducts best, the ε₂ of the transitions between bands is already over 1 at 0.3 eV, the lowest energy that is looked at, so no onset is given.", "At 633 nm, depending on the polarisation, the reflectance runs from 70 to 74%, a contrast of 4 points.", "The absorption of a small sphere of it in water has no strong, clear peak between 0.5 and 5 eV, but rises to 93 μm² per μm³ by 5 eV. The sphere's plasmon needs ε₁ near −3.5 and a small ε₂.", "From 7.20 eV to 7.71 eV, ε₁ is negative for one polarisation and positive for another, and that is the widest of several such stretches. But to count as hyperbolic it has to be larger in size than ε₂ in both, and no such range is 0.05 eV wide. Within that stretch it comes nearest at 7.36 eV, where ε is −0.81 + 4.5i nearly perpendicular to the ab plane and 0.12 + 4.0i at 10° from a."]}, "run_times": {"this_property": ["r²SCAN single point with independent-particle optics (5 atoms, 864 k-points, 432-point k-mesh for the optics, 85 bands, k·p interpolation between the k-points): 87 s on 4 vCPUs (AMD EPYC)."]}}